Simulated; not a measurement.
{"material": "amorphous Si₆₃Al₃₇ oxynitride with 35% N", "family": "silicate glasses and oxynitrides", "design": {"base": "Si", "second": "Al", "second_percent": 37, "third": null, "third_percent": 0, "fourth": null, "fourth_percent": 0, "nitrogen": 35}, "nominal_atomic_percent": {"Al": 14.54, "N": 21.25, "O": 39.46, "Si": 24.76}, "method": "The learned potential PET-MAD-S 1.6 cooled 6 melts of about 100 atoms (starting temperature 3700 to 4400 K) at 82 to 97 K/ps, with its pressure corrected to DFT's, to 45% of their starting temperature, and then to 300 K in a few ps. r²SCAN+rVV10 then relaxed each glass's atoms and volume at 0 K. Springs kept the hot anions from pairing. So fast a quench leaves more disorder than a real glass has, and the composition may really crystallise or unmix. VASP then calculated the cells in r²SCAN+rVV10 at one k-point, without spin. A cell counts as relaxed if no force is over 0.15 eV/Å. A learned potential proposes how the ions follow a strain or a field, and directions in which it slides are pinned. That can leave one cell's modulus a fifth too high. The moduli are Voigt's averages, an upper bound. Neighbours are counted within 1.32 times the cation's usual distance to its three nearest anions, and their means are over the cations. The mean bond length averages each kind of bond's median. The formation energy is from the elements' crystals and molecules, whose runs had their own cutoff and k-meshes, with no correction. The electrons' responses are plain r²SCAN's. The spectrum is of independent electrons on a finer mesh, with the empty bands raised by HSE06's shift. Tauc's line is fitted where α is 30,000 to 200,000 per cm, and no gap is given where it ends well below the cells' lowest transitions. The index is at 633 nm, from ε∞ in a finite field, with that spectrum's dispersion.", "check_against_measurements": {"summary": "Against measurements on dense films and bulk glasses of oxides and oxynitrides, this method's mean error, and its root-mean-square error in a change, were: density 1% low and 5% (45 cases); Young's modulus 18% low and 21% (29 cases); index 1% high and 3% (34 cases); dielectric constant κ 3% low and 37% (76 cases); Tauc gap 13% low and 23% (31 cases, and 1 with no value). Over amorphous materials of all sorts, they were 1% high and 2% for 50 bond lengths, and 1% high and 13% for 53 coordination numbers. No formation energy or thermal conductivity was compared.", "properties": {"density": {"bar": "met", "least_change_taken_as_resolved": "12%"}, "Young's modulus": {"bar": "missed, with an error in a change of 21% (23% among films), against a bar of 11% and 64% for predicting no change", "least_change_taken_as_resolved": "26%"}, "refractive index": {"bar": "missed, with an error in a change of 4.1% among films, against a bar of 3.5% and 19% for predicting no change", "least_change_taken_as_resolved": "7%"}, "dielectric constant κ": {"bar": "missed, with an error in a change of 37% (45% among films), against a bar of 15% and 90% for predicting no change", "least_change_taken_as_resolved": "45%"}, "Tauc gap": {"bar": "missed, with an error in a change of 23%, against a bar of 9% and 39% for predicting no change", "least_change_taken_as_resolved": "26%"}, "mean bond length": {"bar": "missed, with an error in a change of 2.7% among films, against a bar of 2% and 22% for predicting no change", "least_change_taken_as_resolved": "4%"}, "mean coordination number": {"bar": "missed, with an error in a change of 13% (15% among films), against a bar of 10% and 69% for predicting no change", "least_change_taken_as_resolved": "17%"}}}, "density_g_per_cm3": {"mean": 2.823, "standard_error": 0.021, "cells": 6}, "youngs_modulus_gpa": {"mean": 150.129, "standard_error": 5.438, "cells": 6}, "refractive_index": {"mean": 1.732, "standard_error": 0.005, "cells": 4}, "static_dielectric_constant": {"mean": 6.704, "standard_error": 0.149, "cells": 4}, "tauc_gap_ev": {"mean": 5.413, "standard_error": 0.176, "cells": 4}, "mean_coordination": {"mean": 4.102, "standard_error": 0.026, "cells": 6}, "mean_bond_length_angstrom": {"mean": 1.737, "standard_error": 0.002, "cells": 6}, "formation_energy_ev_per_atom": {"mean": -2.303, "standard_error": 0.009, "cells": 6}, "reuss_lower_bound_on_youngs_modulus_gpa": 141.984, "neighbours": {"Al": {"N": {"number": 1.782, "median_distance_angstrom": 1.898}, "O": {"number": 2.46, "median_distance_angstrom": 1.803}}, "N": {"Al": {"number": 1.22, "median_distance_angstrom": 1.898}, "Si": {"number": 2.016, "median_distance_angstrom": 1.722}}, "O": {"Al": {"number": 0.907, "median_distance_angstrom": 1.803}, "Si": {"number": 1.436, "median_distance_angstrom": 1.633}}, "Si": {"N": {"number": 1.73, "median_distance_angstrom": 1.722}, "O": {"number": 2.291, "median_distance_angstrom": 1.633}}}, "spectrum": {"note": "Near and below the gap it includes the defect states that so fast a quench leaves.", "photon_energy_ev": [4.4, 4.9, 5.4, 5.9, 6.4, 6.9, 7.4, 7.9, 8.4], "epsilon_2": [0.001, 0.016, 0.051, 0.12, 0.265, 0.516, 0.807, 1.186, 1.586]}, "notes_on_the_results": {"remarks": ["HSE06's highest filled and lowest empty levels at Γ, which may be a defect's, lie 4.16, 4.60, 4.45, 4.56 eV apart in the cells. It puts the six levels on each side of the gap 0.97 eV further apart, on average, than r²SCAN does.", "Tauc's line is fitted to the cells' mean r²SCAN spectrum of independent electrons, raised by that much, where α is 30,000 to 200,000 cm⁻¹. α first reaches 10,000 cm⁻¹ at 5.60 eV and 100,000 cm⁻¹ at 7.10 eV.", "The cells' own indices are 1.737, 1.739, 1.718, 1.732, and those cells' mean density is 2.806 g/cm³."]}, "run_times": ["melt and quench on the learned potential PET-MAD-S 1.6 (with VASP's single points, to correct its pressure), 6 runs (97 to 102 atoms): 5,309 to 6,424 s each on 4 vCPUs (AMD EPYC).", "r²SCAN+rVV10 relaxation in VASP, 6 runs (97 to 102 atoms): 246 to 646 s each on 16 vCPUs (AMD EPYC).", "r²SCAN response to a field in VASP, 4 runs (97 to 102 atoms): 737 to 1,071 s each on 16 vCPUs (AMD EPYC).", "r²SCAN+rVV10 force constants in VASP, 4 runs (97 to 102 atoms): 348 to 717 s each on 16 vCPUs (AMD EPYC, Intel Xeon).", "r²SCAN+rVV10 elastic constants in VASP, 6 runs (97 to 102 atoms): 545 to 741 s each on 16 vCPUs (AMD EPYC, Intel Xeon).", "HSE06 levels in VASP, 4 runs (97 to 102 atoms): 105 to 130 s each on 16 vCPUs (AMD EPYC).", "r²SCAN optical spectrum in VASP, 4 runs (97 to 102 atoms): 388 to 461 s each on 16 vCPUs (AMD EPYC, Intel Xeon)."]}